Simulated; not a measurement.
{"formula": "C4H10HgS2", "space_group": "C2/c", "property": "electric field gradients and quadrupole couplings", "method": {"name": "r²SCAN+rVV10", "program": "dft", "known_error": "These runs use's own PAW data, which differ from the ground state's."}, "notes": ["The gradients are for atoms at rest. Vzz is the tensor's principal value of largest size. A coupling is the size of eQVzz/h, for the isotope's tabulated quadrupole moment Q (Stone, IAEA, INDC(NDS)-0833, 2021). A site's number counts its element's sites in the structure's order.", "Spin–orbit coupling is left out, which can move the gradients at and beside Hg. In our tests it moved some heavy elements' by next to nothing, and Bi's in Bi₂Se₃ by over half.", "We haven't compared a gradient at Hg with measurement, so the known error doesn't cover it.", "Our tests had no ²H. Where water or a CH₃, NH₃ or NH₄ group turns, a measured coupling is an average, and can be far smaller.", "The remaining notes are on the crystal's structure and ground state.", "In a crystal of molecules, the gap in r²SCAN+rVV10 was typically 35 to 45% narrower than by G₀W₀ in our tests."], "structure": {"cell": {"a": 7.278, "b": 4.241, "c": 23.1, "beta": 94.86}, "sites": [["Hg", "4e", 0, 0.1673, 0.25], ["C", "8f", 0.1087, 0.0467, 0.6187], ["C", "8f", 0.2001, 0.0337, 0.0639], ["H", "8f", 0.0349, 0.0295, 0.3848], ["H", "8f", 0.1113, 0.3003, 0.6271], ["H", "8f", 0.1325, 0.0941, 0.5269], ["H", "8f", 0.154, 0.469, 0.4324], ["H", "8f", 0.191, 0.2859, 0.0543], ["S", "8f", 0.227, 0.1475, 0.1822]], "relaxed_in": "r²SCAN+rVV10", "starting_structure": "a measured one from the Crystallography Open Database"}, "values": {"sites": {"Hg": {"Vzz_1e21_V_per_m2": -65.2, "asymmetry": 0.02, "Vzz_axis": "towards a neighbouring S", "isotope": "201Hg", "quadrupole_coupling_size_MHz": 610, "highest_NQR_line_MHz": 305}, "C1": {"Vzz_1e21_V_per_m2": 2.72, "asymmetry": 0.37}, "C2": {"Vzz_1e21_V_per_m2": 0.54, "asymmetry": 0.11}, "H1": {"Vzz_1e21_V_per_m2": 2.66, "asymmetry": 0.03, "isotope": "2H", "quadrupole_coupling_size_MHz": 0.184, "highest_NQR_line_MHz": 0.139}, "H2": {"Vzz_1e21_V_per_m2": 2.55, "asymmetry": 0.02, "isotope": "2H", "quadrupole_coupling_size_MHz": 0.176, "highest_NQR_line_MHz": 0.133}, "H3": {"Vzz_1e21_V_per_m2": 2.68, "asymmetry": 0.02, "isotope": "2H", "quadrupole_coupling_size_MHz": 0.185, "highest_NQR_line_MHz": 0.14}, "H4": {"Vzz_1e21_V_per_m2": 2.69, "asymmetry": 0.02, "isotope": "2H", "quadrupole_coupling_size_MHz": 0.186, "highest_NQR_line_MHz": 0.141}, "H5": {"Vzz_1e21_V_per_m2": 2.69, "asymmetry": 0.02, "isotope": "2H", "quadrupole_coupling_size_MHz": 0.186, "highest_NQR_line_MHz": 0.141}, "S": {"Vzz_1e21_V_per_m2": -18.9, "asymmetry": 0.73, "isotope": "33S", "quadrupole_coupling_size_MHz": 31.7, "highest_NQR_line_MHz": 17.2}}}, "ground_state": {"method": "r²SCAN+rVV10", "program": "dft", "energy_above_hull_meV_per_atom": 56, "magnetic_order": "none"}, "notes_on_the_results": {"notes": ["The remaining notes are on the crystal's structure and ground state.", "Its volume ends 9% smaller and its cell's b ends 10% shorter than in the measured structure from which it began. The calculation leaves out thermal and zero-point expansion."]}, "run_times": {"this_property": ["r²SCAN+rVV10 single point with electric field gradients (34 atoms, 120 k-points): 35 s on 4 vCPUs (Intel Xeon)."]}}